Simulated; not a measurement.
{"property": "binding of a point defect to a dislocation", "host": "AlAs", "host_structure": "zinc-blende", "dislocation": "perfect 60° dislocation", "burgers_vector": "1/2⟨110⟩, 4.02 Å long", "line": "⟨110⟩", "glide_plane": "{111}", "core": "Al core", "form": "glide set, with a 5/7 ring and a single period (rings as seen along the line)", "defect": "Mn in place of Al", "series": ["Substitutes for Al, and its vacancy, at the perfect 60° dislocation (Al core) in AlAs, by defect", "Mn in place of Al at the dislocations of AlAs, by dislocation"], "definition": "The defect's energy in the perfect crystal less that at its best place found at the core, each over the same cell without it, so that a positive value means attraction. The defect is defined by the atoms added and removed, and may take any shape. The main value has the Fermi level at the middle of each method's own gap, and on each side the charge that HSE06 makes stable there, among those found. The cores' own bands keep their filling.", "cell": "A periodic cell of 576 atoms, 16.1 Å long along the line, has two straight dislocations of opposite sign. Each lies 20 Å from the nearest other, and the cell was strained to cancel its mean stress, except along the line. They were begun undissociated, and the cell is too small for widely split partials. The two cores are chemically unlike, and can carry opposite charges, which shifts each one's electrostatic potential. One dislocation takes the defect.", "method": "Plane-wave PAW DFT in our DFT code, at 0 K, with no vibrations or spin–orbit coupling. Every run has a cutoff of 330 eV (the middle of its fade, and below the program's default for many elements), with our DFT code's larger frozen core for As, and Gaussian smearing of 0.01 eV. r²SCAN relaxed the structures, at its own lattice. The values in HSE06 and a dielectric-dependent r²SCAN hybrid (12.1% exact exchange, which is 1/ε∞ in r²SCAN) are single points on those. Each supercell's energy follows our DFT code's search for lower electronic states, magnetic ones included. The reference is a perfect supercell of 576 atoms with the same length along the line. Forces are under 0.02 eV/Å, at the k-point (¼, ¼, ¼). Charged cells have Kumagai and Oba's correction, with r²SCAN's static permittivity (a mean of 10.3), and the two cells are aligned by the potential at the atoms farthest from the cores. A charge counts only where our own test finds its carriers bound to the defect, and not spread through the cell or along a core. A carrier that only a hybrid's own relaxation would trap is missed.", "search": "At the core the learned potential PET-OMat made 56 relaxations, from unlike sites and from random leaps. At each charge of the main search another learned potential relaxed 36 starts. DFT relaxed 17 structures: the lowest of those and some sites picked for their strain or bonding, and at other charges its own lowest and some with a bond opened. The perfect crystal was searched likewise, with 5 in DFT.", "known_errors": "This kind of calculation missed its small check against measurements. In Si, r²SCAN binds neutral O 44% and neutral B 90% more strongly than measured, and neutral Au 53% more weakly, though measurements average over sites. A weaker check of sites, mostly against images of nitride alloys, passed with 9 of 10: in eight cases in GaN, AlN and diamond (four from one experiment) r²SCAN puts the solute on the observed side of the core, as its size alone would, and in GaN it picks the dislocation that gathers more Al, but not the one that gathers more Mg. Binding energies in other hosts, and the charge levels, are unchecked. In 15 repeats, a cell with 1.8 times the atoms changed r²SCAN's binding by 0.025 eV (3%) on average, and by up to 0.08 eV (20%) for a charged dopant in GaAs. In 5, a longer line changed it by 0.016 eV (1%) on average. In 29 random cases, two searches from different seeds, one twice as wide and neither with exchanges of atoms, gave main values within 0.05 eV in 25. For a vacancy and an interstitial in SiC they differed by 0.6 and 0.7 eV (19 and 66%). In 6 cases the energy at some charge differed by over 0.1 eV, so the other charges and the levels are less sure. On 67 bindings in 14 semiconductors, r²SCAN in VASP differed by 0.024 eV (2%) on average, and at most by 0.18 eV (43%), for Cu in InP. That leaves out five in which VASP ended in another spin state, and those in which it gave no value. In 58 tests of r²SCAN, PBEsol and RPBE on small cells, these settings gave forces within 0.5% of those at 600 eV with the default cores.", "doubts": ["A charged defect's binding here includes the electrostatic potential of a charged line, which depends on the distance to the other core, and in a real crystal on its screening."], "charge": {"at_the_core": -1, "in_the_perfect_crystal": -1}, "binding_energy_eV": {"r²SCAN": 0.6, "HSE06": 0.66, "dielectric-dependent r²SCAN hybrid": 0.65}, "agreement": "All find attraction. They span 0.06 eV, or 9% of their mean size.", "by_charge": {"+2": {"r²SCAN at the core": "changes the other dislocation's bonds, probably by passing carriers to it", "r²SCAN in the perfect crystal": "4 As at 2.47 Å, 2.0 μB, and metastable, as freeing carriers to a band gains 0.13 eV"}, "+1": {"r²SCAN at the core": "not calculated", "r²SCAN in the perfect crystal": "4 As at 2.47–2.48 Å, 3.0 μB"}, "0": {"r²SCAN at the core": "3 As + 3 Al at 2.51–2.91 Å, 4.0 μB", "r²SCAN in the perfect crystal": "4 As at 2.49 Å, 4.0 μB", "binding_eV": {"r²SCAN": 1.25, "HSE06": 1.34}}, "−1": {"r²SCAN at the core": "4 As at 2.55–2.62 Å, 5.0 μB", "r²SCAN in the perfect crystal": "4 As at 2.51 Å, 5.0 μB", "binding_eV": {"r²SCAN": 0.6, "HSE06": 0.66}}, "−2": {"r²SCAN at the core": "4 As at 2.55–2.62 Å, 4.0 μB, but not stable while the clean core is neutral, so the core itself may hold these carriers", "r²SCAN in the perfect crystal": "leaves electrons in a band"}, "−3": {"r²SCAN at the core": "4 As at 2.55–2.62 Å, 5.0 μB, but not stable while the clean core is neutral, so the core itself may hold these carriers", "r²SCAN in the perfect crystal": "not calculated"}}, "charge_levels": {"about": "Transitions between the charges that count, in eV above the perfect crystal's valence edge, so with no shallow, hydrogen-like ones. HSE06 has only the charges that r²SCAN makes stable in or near its gap, at the core or in the crystal. The core's are given only within the window in which the clean core stays neutral, as judged by the clean array's bands and by opening or forming a bond to trap two carriers, with like trials of one.", "r²SCAN": {"crystal's_gap": 1.81, "in_the_perfect_crystal": {"+1/0": 0.06, "0/−1": 0.38}, "window": [0.4, 1.21], "at_the_core": {"0/−1": 1.03}, "binding_eV_with_the_Fermi_level_at_the_window's_ends": [1.23, 0.6]}, "HSE06": {"crystal's_gap": 2.09, "in_the_perfect_crystal": {"+1/0": 0.03, "0/−1": 0.34}, "window": [0.43, 1.48], "at_the_core": {"0/−1": 1.02}, "binding_eV_with_the_Fermi_level_at_the_window's_ends": [1.25, 0.66]}}, "by_place": {"about": "r²SCAN's binding at each unlike place that it relaxed, with the charge 0 there and in the perfect crystal. It leaves out 1 where the defect didn't hold that charge or the other dislocation changed, which may be lower.", "columns": ["x from the core's middle (Å)", "y", "the clean site's volume (% over the crystal's)", "nearest atoms", "binding (eV)"], "rows": [[0.4, 0.7, 18.6, "3 As + 3 Al at 2.51–2.91 Å", 1.25], [2.3, 0.8, 0.7, "3 As + 1 Al at 2.43–2.63 Å", 0.68], [-1.5, 3.8, -6.5, "4 As at 2.46–2.58 Å", 0.55], [3.6, 0.7, 0.7, "4 As + 2 Al at 2.46–2.94 Å", 0.49], [-9.5, -9.4, 0.1, "4 As at 2.49 Å", 0.09, "between the dislocations"]]}, "structures_in_r²SCAN": {"about": "Of the main states. Atoms are given in Å from the guest, with z along the line, and at the core y normal to {111}. The crystal's nearest neighbours are 2.46 Å apart. A Löwdin charge depends on its basis, and suits only a comparison of the two places.", "clean_core": {"period_ang": 4.02, "in_8.03_ang_of_line": {"rings_of_3_4_5_or_7_atoms": {"5": 2, "7": 6}, "atoms_without_their_four_usual_neighbours": {"Al bonded to 1 Al and 2 As": 2, "Al bonded to 1 Al and 3 As": 2}}, "shortest_and_longest_bonds_ang": {"Al–As": [2.38, 2.64], "Al–Al": [2.53, 2.53]}, "least_and_greatest_bond_angle_deg": [92, 141]}, "at_the_core": {"ang_from_the_core's_middle": 3.0, "side": "away from the extra half-plane (stretched)", "clean_site's_Voronoi_volume_percent_over_the_crystal's": 8.4, "clean_site's_neighbours": {"As": 4}, "electron's_potential_energy_at_the_clean_site_over_the_far_atoms'_eV": -0.52, "nearest_atoms": "4 As at 2.55–2.62 Å", "ang_off_its_site": 0.07, "host_atoms_that_moved_over_0.3_bonds": 0, "Lowdin_charge_e": 1.1, "moment_added_to_the_cell_muB": 5.0, "guest's_Hirshfeld_moment_muB": 4.49, "charge_correction_eV": 0.07, "atoms": ["Mn 0.00 0.00 0.00", "As 1.41 -0.66 -2.02", "As -2.42 -0.87 -0.13", "As -0.80 2.42 -0.47", "As 1.45 -0.69 2.07", "Al 1.19 3.67 -0.15", "Al 0.01 -0.02 3.94", "Al 1.33 -3.18 -1.92", "Al -2.28 -3.32 0.01", "Al 0.00 0.00 -4.05", "Al 1.34 -3.21 2.13", "Al -1.96 3.27 1.50", "Al -3.68 -0.11 1.82", "Al 3.88 -0.02 -1.72", "Al -3.68 -0.11 -2.15", "As -0.73 2.39 3.56"]}, "in_the_perfect_crystal": {"nearest_atoms": "4 As at 2.51 Å", "ang_off_its_site": 0.0, "host_atoms_that_moved_over_0.3_bonds": 0, "Lowdin_charge_e": 1.09, "moment_added_to_the_cell_muB": 5.0, "guest's_Hirshfeld_moment_muB": 4.4, "charge_correction_eV": 0.07, "atoms": ["Mn 0.00 0.00 0.00", "As 1.19 -0.84 2.05", "As 1.19 -0.84 -2.04", "As 0.00 2.51 0.00", "As -2.37 -0.84 0.00", "Al 0.03 -0.02 -4.00", "Al 0.03 -0.02 4.01", "Al -1.14 3.29 -1.99", "Al -3.48 -0.02 -1.99", "Al -3.48 -0.02 1.99", "Al -1.14 3.29 1.99", "Al 2.30 3.29 0.00", "Al 3.47 -0.02 2.02", "Al -2.33 -3.27 0.00", "Al 1.17 -3.26 2.02", "Al 3.47 -0.02 -2.02", "Al 1.17 -3.27 -2.02"]}}, "run_times": ["r²SCAN relaxation of the host alone in the dipole's cell, with a search for lower electronic states, in our DFT code (576 atoms): 31 s on one H100.", "a search of a defect's sites and shapes, with the learned potential PET-OMat, 2 runs (576 atoms): 200 to 273 s each on 16 vCPUs (AMD EPYC).", "r²SCAN relaxation of the defect in the dipole's cell, with a search for lower electronic states, in our DFT code, 17 runs (576 atoms): 59 to 99 s each on one H100.", "relaxations with a learned potential, and not DFT, 10 runs (576 atoms): 4 to 11 s each on one shared H100.", "r²SCAN relaxation of the host after the guest has left, in the dipole's cell, with a search for lower electronic states, in our DFT code, 4 runs (576 atoms): 32 to 36 s each on one H100.", "HSE06 single point of the defect in the dipole's cell, with a search for lower electronic states, in our DFT code, 4 runs (576 atoms): 108 to 135 s each on one H100.", "HSE06 single point of the host alone in the dipole's cell, with a search for lower electronic states, in our DFT code (576 atoms): 49 s on one H100.", "r²SCAN relaxation of carriers that the clean core traps, in the dipole's cell, with a search for lower electronic states, in our DFT code, 6 runs (576 atoms): 59 to 169 s each on one H100.", "HSE06 single point of carriers that the clean core traps, in the dipole's cell, with a search for lower electronic states, in our DFT code, 3 runs (576 atoms): 52 to 53 s each on one H100.", "dielectric-dependent r²SCAN hybrid single point of the defect in the dipole's cell, with a search for lower electronic states, in our DFT code (576 atoms): 148 s on one H100.", "dielectric-dependent r²SCAN hybrid single point of the host alone in the dipole's cell, with a search for lower electronic states, in our DFT code (576 atoms): 70 s on one H100.", "r²SCAN relaxation of the host alone in the perfect supercell, with a search for lower electronic states, in our DFT code (576 atoms): 24 s on one H100.", "r²SCAN relaxation of the defect in the perfect supercell, with a search for lower electronic states, in our DFT code, 5 runs (576 atoms): 51 to 74 s each on one H100.", "HSE06 single point of the defect in the perfect supercell, with a search for lower electronic states, in our DFT code, 4 runs (576 atoms): 94 to 199 s each on one H100.", "HSE06 single point of the host alone in the perfect supercell, with a search for lower electronic states, in our DFT code (576 atoms): 50 s on one H100.", "dielectric-dependent r²SCAN hybrid single point of the defect in the perfect supercell, with a search for lower electronic states, in our DFT code (576 atoms): 115 s on one H100.", "dielectric-dependent r²SCAN hybrid single point of the host alone in the perfect supercell, with a search for lower electronic states, in our DFT code (576 atoms): 72 s on one H100."]}